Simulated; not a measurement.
{"formula": "Ba2WO3F4", "space_group": "Cc", "property": "point defect", "of": {"defect": "interstitial O"}, "method": {"name": "r²SCAN supercell at one k-point, searched from several starting structures in PBEsol, relaxed in VASP, given its energies by single points in our DFT code, corrected for its size, and set against HSE06's band edges", "program": "VASP 6.6.1 for the supercells' structures, with our DFT code for their energies, our DFT code for the band edges and the permittivity, and pydefect 0.10.1 for the correction", "known_error": "This sort of defect wasn't checked systematically, but donors' levels deeper than 0.1 eV were 0.4 eV from measured ones on average, and anion vacancies' 0.6 eV; formation energies were 0.5 eV off for Schottky and Frenkel pairs, nearly all in halides, and a like calculation of neutral oxygen vacancies was 0.8 eV off. All those tests but the oxygen vacancies' had VASP's energies for the supercells, and not our DFT code's. The cells weren't relaxed again in our DFT code, which would usually change the energies only slightly. A capture's relaxation and emission peak are more sensitive to that."}, "notes": ["Charges from +2 to −2 were calculated, in a supercell of 80 atoms whose images lie 11.5 Å apart. There, at one mean-value k-point, away from Γ, VASP relaxed 24 defect structures with PBEsol, and then, with r²SCAN, the best at each charge that the defect held. A relaxation stops, often at its first step in the second functional, once it is predicted to gain under 4 meV more in the first or 8 meV in the second, and that gain is counted. One that runs out of steps may have up to 50 meV left. The size correction (after Kumagai and Oba) uses a static permittivity of 10.4 to 19.5 by axis.", "The remaining notes are on the crystal's structure and ground state.", "In a wide-gap oxide of Ti, V, Nb, Ta, Mo or W, the gap in r²SCAN is typically 0 to 15% below the measured edge of absorption, by our tests.", "With spin–orbit coupling a gap in r²SCAN is usually too narrow, so it needn't be nearer the real one than the gap without."], "caution": "Some of these results are doubtful; see the notes after them.", "values": {"host_band_gap_eV": 5.29, "stable_charges": [2, 1, 0, -2], "transition_levels": [{"charges": "+2/+1", "above_valence_band_eV": 1.21, "below_conduction_band_eV": 4.08}, {"charges": "+1/0", "above_valence_band_eV": 1.61, "below_conduction_band_eV": 3.68}, {"charges": "0/-2", "above_valence_band_eV": 3.64, "below_conduction_band_eV": 1.66}], "formation_energy_with_fermi_level_at_valence_band_top_eV": {"+2": -0.56, "+1": 0.65, "0": 2.27, "-1": 6.49, "-2": 9.54}, "formation_energy_with_fermi_level_in_mid_gap_eV": 2.27, "growth_for_these_energies": {"favours_the_defect": "most", "chemical_potentials_from_elements_at_0_K_eV": {"O": -1.1}, "in_equilibrium_with": ["O₂ gas at 1000 K and 1 bar"]}, "opposite_growth": {"chemical_potentials_from_elements_at_0_K_eV": {"O": -3.15}, "in_equilibrium_with": ["elemental W", "solid BaF₂ from the Materials Project"], "adds_to_formation_energy_eV": 2.05}, "unpaired_electrons": {"+2": 2, "+1": 1, "0": 0, "-2": 0}, "capture_of_a_carrier": {"charge_before": 1, "captures": "electron", "zero_phonon_line_eV": 3.68, "relaxation_energy_eV": 1.62, "mean_phonon_energy_meV": 76, "huang_rhys_factor": 21.3, "classical_barrier_to_nonradiative_capture_eV": 0.66, "emission_peak_if_radiative_eV": 2.06, "emission_width_at_300_K_eV": 0.87}}, "structure": {"cell": {"a": 11.481, "b": 9.438, "c": 7.186, "beta": 126.06}, "sites": [["Ba", "4a", 0, 0.1181, 0], ["Ba", "4a", 0.2076, 0.3246, 0.6716], ["W", "4a", 0.3827, 0.031, 0.5483], ["O", "4a", 0.0583, 0.4077, 0.1783], ["O", "4a", 0.2833, 0.1835, 0.3929], ["O", "4a", 0.3674, 0.0607, 0.7919], ["F", "4a", 0.0022, 0.1507, 0.3785], ["F", "4a", 0.1886, 0.0834, 0.893], ["F", "4a", 0.32, 0.4628, 0.0567], ["F", "4a", 0.4619, 0.1664, 0.1905]], "relaxed_in": "r²SCAN", "starting_structure": "a calculated one from the Materials Project"}, "ground_state": {"method": "r²SCAN", "program": "our DFT code", "energy_above_hull_meV_per_atom": 0, "magnetic_order": "none"}, "notes_on_the_results": {"notes": ["Aligned by the mean electrostatic potential, HSE06's valence-band top lies 0.73 eV below r²SCAN's, and its conduction-band bottom 0.43 eV above r²SCAN's, whose gap is 4.13 eV with the supercell's settings. These values leave out spin–orbit coupling, which narrows the ground state's gap by 0.11 eV. Unless it is said below, a deep level stays put while those edges move, so its depth changes by that edge's shift.", "The formation energies and levels are from single points in our DFT code with r²SCAN, at the same k-point, on the structures that VASP relaxed: the perfect cell's and the defect's at charges of +2, +1, 0, −1 and −2. The elements' energies are our DFT code's too, as the chemical potentials are. The structures, the spins, the orbitals that decide which states count and the relaxation that follows a capture are VASP's. So are r²SCAN's own gap and band edges above, and the energy by which the perfect crystal traps a carrier, which therefore compares only roughly with the energies here.", "The level (0/−2) takes more than one electron at once (negative U), and there the charge −1 lies 0.58 eV higher.", "At a charge of −2, it has 2 W at 1.99 Å, 2 O at 2.22 to 2.30 Å and 1 Ba at 2.66 Å, and one O atom has moved 0.8 Å away from it. At a charge of 0, it has 1 O at 1.45 Å. At a charge of +1, with one unpaired electron and 87% of the atoms' spin on two O, it has 1 O at 1.33 Å. At a charge of +2, with two unpaired electrons and 87% of the atoms' spin on two O, it has 1 O at 1.24 Å.", "From its element at 0 K, whatever else that would form, it costs 1.10 eV less.", "At a charge of +1 the defect can capture an electron from the conduction-band bottom, which frees 3.68 eV. The atoms then move, by 3.6 amu^½ Å in mass-weighted distance, and give 1.62 eV to phonons, so the emission peaks at 2.06 eV. Of that relaxation, 0.48 eV is the correction for the cell's size, mostly for the ions' polarisation beyond it. The motion and its forces are only those within the cell. By the forces that set off that motion, the phonons' mean energy is 76 meV, and so the Huang–Rhys factor is 21. That makes the band 0.83 eV wide at half its height in the cold, and 0.87 eV at 300 K. The two states' parabolas cross 0.66 eV up, which is the classical barrier to capture without light. Any error in HSE06's gap passes into these energies. Stiff modes rule the phonons' mean energy, so the Huang–Rhys factor is a lower bound. The electron is taken from its band's edge, though by this method it first traps itself in this crystal, by 0.74 eV, which would lower the zero-phonon line by as much. In our tests in GaN, this method's emission peaks were 0.15 to 0.9 eV too low.", "F₂ and O₂ are taken as no richer than at 1000 K and 1 bar, and all else is at 0 K. With the Fermi level less than 0.28 eV above the valence-band top, or less than 0.52 eV below the conduction-band bottom, its energy is below zero, so it would form until it had pushed the Fermi level back.", "By this method, the last hole at a charge of +2 and +1 is bound hardly more deeply, if at all, than one that traps itself in the perfect crystal, which gains 1.47 eV with its self-interaction avoided. So it may belong or pass to the host, and those charges may not be stable. Each charge's spin was chosen at a k-point that splits degenerate levels, and in PBEsol unless another came close there, so a higher one may be the true one. Only its likeliest places were calculated, so a lower one may have been missed. Only the nearest neighbours are listed, so longer bonds may be left out. In such a compound of W, HSE06's gap may be too wide as well as too narrow, and the levels' depths err with it. The edges' error also passes into the formation energies of charged states, and of those with a shallow or localised carrier."]}, "run_times": {"this_property": ["Our DFT code, r²SCAN single point (20 atoms, 32 k-points): 19 s on 4 vCPUs (Intel Xeon).", "Our DFT code, HSE06 single point with band energies (20 atoms, 18 k-points, bands at 2 k-points): 53 s on 16 vCPUs (AMD EPYC).", "Our DFT code, r²SCAN single point with band energies (20 atoms, 60 k-points, bands at 4 k-points): 28 s on 4 vCPUs (Intel Xeon).", "Our DFT code, r²SCAN DFPT Γ-point phonons, permittivity and Born charges with their ground state (20 atoms, 32 k-points, further k-points of its own for the field's response): 57 s on 16 vCPUs (AMD EPYC).", "pydefect, finite-size charge corrections, 21 runs: 1 to 3 s each on 4 vCPUs (AMD EPYC), summing to 41 s.", "Our DFT code, r²SCAN single point, 6 runs (1 k-point): from 27 s (81 atoms) to 59 s (80 atoms) on 4 vCPUs (Intel Xeon), summing to 4.5 min.", "Its runs, timed or not, include those on the perfect crystal, and any on an element, but not those behind its hull of competing phases."]}}